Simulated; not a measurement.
{"formula": "Na2Cu2NpS4", "space_group": "C2/m", "property": "band gap", "method": {"name": "HSE06, without phonons or spin–orbit coupling", "program": "dft", "known_error": "We have no test on such magnets, and in our tests on four magnetic dioxides of actinides HSE06 missed the measured gap by 0.3 eV on average."}, "notes": ["The least direct gap is taken within one spin.", "HSE06 with spin–orbit coupling isn't set up here for magnets.", "Spin–orbit coupling, which is left out, splits a partly filled f shell, and may change this gap markedly.", "Coordinates of k are in the reciprocal axes of the conventional cell.", "The remaining notes are on the crystal's structure and ground state.", "A partly filled 5f shell has several states in r²SCAN, and a calculation can end in one that is up to 0.1 eV per atom above the lowest, with another gap and another ranking of the magnetic orders.", "The ground state's moments on neptunium are the spins alone, without the orbital moments that spin–orbit coupling brings. The real moments on neptunium, and their order, may be quite different, or they may vanish.", "r²SCAN puts the filled 5f levels of neptunium too high and the empty ones too low, so the real gap may be much wider than r²SCAN's.", "r²SCAN can choose the wrong magnetic order, or give one to a crystal that really has none."], "caution": "The crystal's structure or ground state is in some doubt; see the notes after the results.", "values": {"band_gap_eV": 1.4, "gap_type": "indirect", "valence_top_at": "Γ", "conduction_bottom_at": "zone-boundary point k = (1, 0, 0)", "least_direct_gap_eV": 1.62, "least_direct_gap_at": "zone-boundary point k = (1, 0, 0)", "band_gap_with_spin_orbit_eV": null}, "structure": {"cell": {"a": 14.06, "b": 3.861, "c": 7.256, "beta": 114.23}, "sites": [["Na", "4i", 0.1352, 0, 0.565], ["Cu", "4i", 0.3172, 0, 0.0122], ["Np", "2a", 0, 0, 0], ["S", "4i", 0.2099, 0, 0.1952], ["S", "4i", 0.487, 0, 0.2518]], "relaxed_in": "r²SCAN", "starting_structure": "a calculated one from the Open Quantum Materials Database"}, "ground_state": {"method": "r²SCAN", "program": "dft", "energy_above_hull_meV_per_atom": 0, "band_gap_eV": 0.47, "magnetic_order": "ferromagnetic", "kind_of_order_is_decided_in_this_method": false}, "notes_on_the_results": {"notes": ["Both edges belong to the majority spin.", "The remaining notes are on the crystal's structure and ground state.", "The magnetic order is undecided, since the lowest states are too close to rank with confidence.", "The gap depends on the order: in r²SCAN and on the same k-points, another state, with opposed spins and no net moment, has a gap that is 0.08 eV wider."]}, "run_times": {"this_property": ["HSE06 single point with band energies, 2 runs (9 atoms, 48 k-points, bands at 4 k-points, spin-polarised): 2.4 to 4.5 min each on 16 vCPUs.", "PBEsol+U single point, 2 runs (9 atoms, 16 k-points, spin-polarised): 8 to 22 s each on 4 vCPUs (Intel Xeon).", "PBEsol+U search for the lowest filling of the orbitals (9 atoms, 16 k-points, spin-polarised, light settings): 2.4 min on 4 vCPUs (Intel Xeon).", "Together these used 2.0 vCPU-hours."]}}